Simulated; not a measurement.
{"formula": "La3MgAl8", "space_group": "R3m", "property": "orbital make-up of the electronic states", "method": {"name": "r²SCAN, with Löwdin's projections of the states", "program": "our DFT code", "known_error": "In our tests on 61 crystals, our DFT code and VASP agreed within 0.05 eV on a centre and 1 point on a share nine times in ten, but another choice of orbitals often changes a share by 10 to 60% of itself, and typically moves a centre by 0.1 eV, or by 0.3 for an early metal's d and 0.7 for a metal's p."}, "notes": ["Our DFT code projects the states on free atoms' orbitals, made orthogonal by Löwdin's method, and our own script averages over energy, so counts and shares are approximate.", "A shell's centre is the mean energy of the middle 80% of its filled states, over all its element's atoms, and its marks are the means around their 10% and 90% points. Its count includes its share of the bonds, so a formally empty shell has one too.", "Energies are from the Fermi level, and states are counted down to −12 eV, or −17 for La 5d and Al 3p. A shell may have gaps between its marks, so its centre is a mean and needn't be a level. Weight in a distant band can pull a mark far out, and the centre too.", "Densities of states are of both spins, and are converged to about 5%, except beside narrow peaks and in dips. Those at the Fermi level are averaged over about 0.1 eV, so beside a steep edge they take in its tail.", "The rest of the states lies in shells that aren't named, such as most elements' outer s, or in no orbital, as between the atoms. Most metals' empty p shells aren't projected on, so their neighbours' counts and shares take in part of that weight.", "The d shell of La is wide enough to take in part of the neighbours' states, so its weight in the filled states and at the Fermi level can be too high.", "The f shell of La is empty in the free atom, so its count is mixed in from other states, and its weight in the filled states and at the Fermi level depends much on the projection."], "values": {"filled_shells": {"La 5d": {"electrons_per_atom": 2.5, "centre_eV": -2.11, "lower_mark_eV": -5.5, "upper_mark_eV": -0.3}, "La 4f": {"electrons_per_atom": 0.2, "centre_eV": -1.35, "lower_mark_eV": -3.8, "upper_mark_eV": -0.2}, "Al 3p": {"electrons_per_atom": 2.2, "centre_eV": -3.02, "lower_mark_eV": -7.1, "upper_mark_eV": -0.6}}, "states_at_the_fermi_level_per_eV_per_atom": 0.68, "mean_states_per_eV_per_atom_in_ranges_from_the_fermi_level": {"−1.5 to 0 eV": 0.49, "−0.3 to 0 eV": 0.55, "0 to 0.3 eV": 0.67, "0 to 1.5 eV": 0.59}, "shares_at_the_fermi_level_percent": {"Al 3p": 41, "La 5d": 39, "La 4f": 5, "the rest": 15}, "states_at_the_fermi_level_per_eV_per_atom_of_its_element": {"La 5d": 1.06, "La 4f": 0.12, "Al 3p": 0.42}}, "structure": {"cell": {"a": 5.668, "c": 27.922}, "sites": [["La", "3a", 0, 0, 0], ["La", "3a", 0, 0, 0.1279], ["La", "3a", 0, 0, 0.5037], ["Mg", "3a", 0, 0, 0.6259], ["Al", "3a", 0, 0, 0.3139], ["Al", "3a", 0, 0, 0.8144], ["Al", "9b", 0.1667, 0.8333, 0.3961], ["Al", "9b", 0.1672, 0.8328, 0.8984]], "relaxed_in": "r²SCAN", "starting_structure": "a calculated one from the Alexandria database"}, "ground_state": {"method": "r²SCAN", "program": "our DFT code", "energy_above_hull_meV_per_atom": 62, "magnetic_order": "none"}, "notes_on_the_results": {"notes": ["Within 1.5 eV of the Fermi level the density of states, per eV and atom and averaged over about 0.1 eV, is highest (0.86) at +1.40 eV. Within 1.5 eV of the Fermi level it is lowest (0.33) at +0.55 eV."]}, "run_times": {"this_property": ["Our DFT code, r²SCAN single point with density of states (12 atoms, 8×8×8 k-mesh, 14×14×14 k-mesh for the density of states): 47 s on 16 vCPUs (AMD EPYC)."]}}